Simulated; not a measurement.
{"formula": "TiTaPd", "space_group": "P4/nmm", "property": "optical response and colour of a metal", "method": {"name": "r²SCAN", "program": "dft", "known_error": "In our tests on 21 metals, its reflectance near 633 nm missed the measured one by 4 percentage points in the median, but by 19 to 28 in copper, TiN and AuAl₂, and in an earlier test by 38 in VN."}, "notes": ["The spectrum is that of independent particles, without local fields or spin–orbit coupling. The free electrons' damping isn't calculated, but taken as 0.1 eV. The transitions between bands are smeared by 0.1 eV, and their lifetimes, which would smooth peaks and dips, are left out.", "A reflectance is a flat surface's at normal incidence, and the colour is that of its mirror reflection in daylight. They and ε are means over polarisations. The film is free-standing and has that mean ε, and the sunlight is AM1.5G. The sphere is far smaller than the wavelength, and a value for a range is a mean over photon energy. The dip is the lowest clear local minimum from 390 to 750 nm, and its place is only rough.", "The lowest plasmon is taken as the first energy at which ε₁ rises through zero with an ε₂ under 2, or under 5 if that zero is sharp. The strongest peak of energy loss can lie far higher. Over 8 eV ε₁ often grazes zero, so the plasmon can be many eV wide, and another zero could have counted. Its energy hasn't been tested against measurement."], "structure": {"origin_choice": 2, "cell": {"a": 2.863, "c": 11.947}, "sites": [["Ti", "2c", 0.25, 0.25, 0.0803], ["Ta", "2c", 0.25, 0.25, 0.4072], ["Pd", "2c", 0.25, 0.25, 0.7638]], "relaxed_in": "r²SCAN", "starting_structure": "a calculated one from the Alexandria database"}, "values": {"unscreened_plasma_energy_of_free_electrons_eV": 4.32, "least_unscreened_plasma_energy_over_polarisations_eV": 3.82, "polarisation_of_plasmon_and_onset": "across c", "lowest_plasmon_eV": 14.89, "interband_onset_eV": null, "reflectance_percent": {"450 nm": 56, "550 nm": 62, "633 nm": 59, "650 nm": 58}, "permittivity_at_633_nm": {"ε1": 7.1, "ε2": 33}, "dip_in_reflectance": {"wavelength_nm": 740, "reflectance_percent": 54}, "interband_ε2": {"0.5 eV": 61, "0.75 eV": 47, "1 eV": 34, "1.25 eV": 29, "1.5 eV": 27, "2 eV": 33, "3 eV": 17, "5 eV": 9.9}, "colour_CIELAB": {"L*": 82, "a*": -3, "b*": 4, "C*": 5}, "sunlight_absorbed_by_an_opaque_piece_percent": 40, "daylight_through_a_10_nm_film_percent": 14, "width_of_hyperbolic_range_eV": 0.0, "absorption_of_a_small_sphere_in_water_um2_per_um3": {"400 to 700 nm": 12, "700 to 1350 nm": 4.5}, "mean_interband_ε2_from_800_to_2500_nm": 38}, "ground_state": {"method": "r²SCAN", "program": "dft", "energy_above_hull_meV_per_atom": 50, "magnetic_order": "none"}, "notes_on_the_results": {"notes": ["The free electrons' plasma energy is 4.32 eV (4.6 across c and 3.8 along c). The plasmon is given for light polarised across c, where the crystal conducts best. That polarisation's ε₁ first rises through zero at 1.17 eV, but with an ε₂ of 29 that is too damped to count as a plasmon. The lowest zero that is sharp, or has little loss, is the plasmon at 14.89 eV.", "Up to 8 eV, the mean ε₂ of the transitions between bands has a local peak of 34 at 2.0 eV. For light polarised across c, the ε₂ of the transitions between bands is already over 1 at 0.3 eV, the lowest energy that is looked at, so no onset is given. A clear window, in which it stays under 1 just above the plasmon, is looked for only where the plasmon lies under 5 eV.", "The absorption of a small sphere of it in water has no strong, clear peak between 0.5 and 5 eV, but rises to 51 μm² per μm³ by 5 eV. The sphere's plasmon needs ε₁ near −3.5 and a small ε₂.", "From 3.40 eV to 4.31 eV, ε₁ is negative for one polarisation and positive for another, and that is the widest of several such stretches. But to count as hyperbolic it has to be larger in size than ε₂ in both, and no such range is 0.05 eV wide. Within that stretch it comes nearest at 3.73 eV, where ε is −6.3 + 17i across c and 4.5 + 12i along c."]}, "run_times": {"this_property": ["r²SCAN single point with independent-particle optics (6 atoms, 676 k-points, 338-point k-mesh for the optics, 104 bands, k·p interpolation between the k-points): 76 s on 4 vCPUs (AMD EPYC)."]}}